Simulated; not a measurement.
{"formula": "SrNb2O6", "space_group": "P2_1/c", "property": "spin–orbit splittings at the band edges", "method": {"name": "r²SCAN with spin–orbit coupling", "program": "dft", "known_error": "In our tests on 11 semiconductors with no atom heavier than tellurium, r²SCAN's split-off energies were typically 5% under the measured ones (in Carrier and Wei, arXiv:cond-mat/0403409), while its gaps are usually too narrow, and its spin splittings have had only one test against measurement (Sakano et al., arXiv:1205.3005)."}, "notes": ["The bands, and so the gap, were made self-consistent with spin–orbit coupling, with no atom moved.", "The crystal has an inversion, which with time reversal keeps every level twofold, so no band's spins are split.", "The remaining notes are on the crystal's structure and ground state.", "In a wide-gap oxide of Ti, V, Nb, Ta, Mo or W, the gap in r²SCAN is typically 0 to 15% below the measured edge of absorption, by our tests."], "structure": {"cell": {"a": 7.717, "b": 5.601, "c": 11.046, "beta": 90.32}, "sites": [["Sr", "4e", 0.2499, 0.0352, 0.0391], ["Nb", "4e", 0.0122, 0.5258, 0.144], ["Nb", "4e", 0.4764, 0.0336, 0.3573], ["O", "4e", 0.0336, 0.7187, 0.9743], ["O", "4e", 0.0483, 0.6373, 0.712], ["O", "4e", 0.2486, 0.1408, 0.3711], ["O", "4e", 0.2508, 0.0328, 0.6462], ["O", "4e", 0.4491, 0.6421, 0.7129], ["O", "4e", 0.4668, 0.7195, 0.9743]], "relaxed_in": "r²SCAN", "starting_structure": "a measured one from the Crystallography Open Database"}, "values": {"r²SCAN_gap_without_the_coupling_eV": 3.53, "r²SCAN_gap_with_the_coupling_eV": 3.53, "valence_top_at": "Γ", "conduction_bottom_at": "Γ", "valence_spin_splitting_meV": 0, "valence_spin_splitting_coefficient_α_eV_Å": 0, "conduction_spin_splitting_meV": 0, "conduction_spin_splitting_coefficient_α_eV_Å": 0}, "measured": ["Measured: band gap 4.18 eV (powder, UV-vis diffuse reflectance absorption edge)."], "ground_state": {"method": "r²SCAN", "program": "dft", "energy_above_hull_meV_per_atom": 0, "magnetic_order": "none"}, "notes_on_the_results": {"notes": ["Without the coupling, neither edge is a threefold level that lies clear of the other bands, so no split-off energy is given."]}, "run_times": {"this_property": ["r²SCAN+SOC single point with band energies (36 atoms, 24 k-points, with a search for the band edges): 44 min on 16 vCPUs (AMD EPYC)."]}}